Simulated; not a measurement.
{"material": "NbN", "space_group": "P6_3/mmc (194)", "method": "Plane-wave PAW DFT in our DFT code, on a perfect, fully ordered crystal, which may really be disordered, or stable only at another pressure or temperature. The main method, r²SCAN, relaxed it at 0 K within its space group, and searched its primitive cell for a lower electronic or magnetic state. Its Fermi surface is in r²SCAN, PBEsol, LAK (the meta-GGA of Lebeda, Aschebrock and Kümmel), HSE06 and r²SCAN with spin–orbit coupling, all from that structure and any moments, with no further search. Spin–orbit coupling is left out unless it's named. The interpolated bands were cut into sheets at a row of energies, for a thermal mean at 295 K, and Chambers's formula was summed over the electrons' semiclassical orbits on them, without magnetic breakdown. Except in any section on phonons, the scattering isn't calculated. Every state is assumed to have either the same mean free path λ or the same relaxation time, whose size then cancels from the weak-field Hall coefficient.", "definitions": "The Hall tensor R is that of E = (R B) × J, and is negative for electrons. Its mean is a third of its trace. The Hall density is 1/|eR|, from that mean, and counts the carriers only for a single round pocket. ρλ is the resistivity times an equal path, and its mean is that of the mean conductivity. The Hall mobility is the size of the mean R over the mean resistivity, so in an anisotropic metal it mixes directions. It's left out where the anisotropy is extreme, or puts it above the mobility for every choice of axes. The ballistic conductance is per area of the named plane. x lies along a, y in the plane of a and b, and z at right angles to both.", "tests": "Our tests, as shares of a Hall tensor's largest component (or of 0.5e-10 m³/C, if that is more), for assumed scattering: in the main method, finer meshes and sheets moved about 4,000 metals' tensors at 0 K by a median 0.3%, about one in 100 by over 10%, and the worst by 56%. Our own sum over the triangles stands in for the orbits where the usual sheets failed, where ρλ differs over tenfold between directions, or where the tensors at 0 and 295 K lie very far apart. In PBEsol, VASP with BoltzTraP2 repeated 131 cells of up to 8 atoms within a median 2.5% for equal paths and 5% for equal times, though a tenth were over about 20% off, and the worst 73%. The finer settings moved the mean transverse magnetoresistance at 100 T nm by a median 0.3% of itself and up to 20%, where it's over 0.001%. HSE06's k-mesh is twice as coarse as the others', and neither it nor the phonons' meshes were tested.", "lab_check": "Our Hall coefficients missed their lab check, which was fixed beforehand for equal paths. In 15 nonmagnetic compounds at room temperature, two of them silicides and none an aluminide, the main method's differed from the measured ones by a median 59%, with one sign wrong, and 5 of 14 elements' signs were wrong too. For equal times the compounds' differed by 57%, with no sign wrong. With the phonons' own scattering they differed by 39%, with no sign wrong, in the 14 that gave a value. Most of the measurements are of films or were read off figures, and three doubtful ones were left out. Other studies of three of our worst misses, which we looked for only afterwards, differ from those used by up to tenfold and lie nearer to ours, so these figures may overstate our errors up to twofold.", "series": ["The N–Nb system: Hall coefficients"], "doubts": ["Some of these results are doubtful; see the notes after them."], "with_the_phonons'_scattering": {"method": "The linearised Boltzmann equation was solved at 295 K, at each functional's own 0 K lattice and without spin–orbit coupling, with harmonic phonons and their couplings from density-functional perturbation theory. It leaves out thermal expansion, anharmonicity, defects and all other scattering. The mean free path is ρλ over the resistivity, averaged over three axes.", "by_method": {"r²SCAN": {"Hall_coefficient_1e-10_m3_C": {"field along a": 0.923, "field along c": -1.31, "mean": 0.179}, "resistivity_uohm_cm": {"along a": 19.0, "along c": 15.0, "mean": 17.5}, "mean_free_path_nm": 14.4, "Hall_mobility_cm2_V_s": 1.0, "cell_lengths_A": [2.97, 2.97, 5.58]}, "PBEsol": {"Hall_coefficient_1e-10_m3_C": {"field along a": 1.52, "field along c": -1.43, "mean": 0.533}, "resistivity_uohm_cm": {"along a": 15.4, "along c": 12.4, "mean": 14.3}, "mean_free_path_nm": 14.6, "Hall_mobility_cm2_V_s": 3.7, "cell_lengths_A": [2.959, 2.959, 5.507]}, "RPBE": {"Hall_coefficient_1e-10_m3_C": {"field along a": 1.22, "field along c": -1.84, "mean": 0.201}, "resistivity_uohm_cm": {"along a": 19.4, "along c": 15.4, "mean": 17.9}, "mean_free_path_nm": 12.7, "Hall_mobility_cm2_V_s": 1.1, "cell_lengths_A": [2.997, 2.997, 5.596]}}, "the_resistivity's_lab_check": "This method missed its lab check. At room temperature the main method differed from the measured phonon-limited resistivities of 10 compounds by a factor of 1.6 on average (7 too low). Studies of one compound can differ by 70%. It differed from 16 less certain values, most of which include defects' resistance, by a factor of 1.9 on average (15 too low)."}, "Hall_coefficient_at_295_K_for_assumed_scattering_1e-10_m3_C": {"r²SCAN": {"equal_mean_free_paths": {"field along a": 5.51, "field along c": 3.54, "mean": 4.86}, "equal_relaxation_times": {"field along a": 2.96, "field along c": 0.527, "mean": 2.15}}, "PBEsol": {"equal_mean_free_paths": {"field along a": 4.7, "field along c": 2.19, "mean": 3.86}, "equal_relaxation_times": {"field along a": 2.5, "field along c": -1.05, "mean": 1.32}}, "LAK": {"equal_mean_free_paths": {"field along a": 6.34, "field along c": 4.87, "mean": 5.85}, "equal_relaxation_times": {"field along a": 3.54, "field along c": 2.48, "mean": 3.19}}, "HSE06": {"equal_mean_free_paths": {"field along a": 7.55, "field along c": 5.76, "mean": 6.96}, "equal_relaxation_times": {"field along a": 4.3, "field along c": 4.34, "mean": 4.31}}, "r²SCAN with spin–orbit coupling": {"equal_mean_free_paths": {"field along a": 5.54, "field along c": 3.39, "mean": 4.82}, "equal_relaxation_times": {"field along a": 2.97, "field along c": 0.006, "mean": 1.98}}}, "its_mean_for_equal_paths": {"sign": "All 5 methods with a value have it positive, though they share that assumption.", "range_across_methods_1e-10_m3_C": 3.1, "as_percent_of_their_mean_size": 59.0}, "from_that_mean": {"r²SCAN": {"sign": "as of holes", "Hall_density_1e22_per_cm3": 1.29, "Hall_density_per_atom": 0.137, "Hall_mobility_for_each_nm_of_path_cm2_V_s": 1.94}, "PBEsol": {"sign": "as of holes", "Hall_density_1e22_per_cm3": 1.62, "Hall_density_per_atom": 0.172, "Hall_mobility_for_each_nm_of_path_cm2_V_s": 1.76}, "LAK": {"sign": "as of holes", "Hall_density_1e22_per_cm3": 1.07, "Hall_density_per_atom": 0.114, "Hall_mobility_for_each_nm_of_path_cm2_V_s": 2.11}, "HSE06": {"sign": "as of holes", "Hall_density_1e22_per_cm3": 0.897, "Hall_density_per_atom": 0.0956, "Hall_mobility_for_each_nm_of_path_cm2_V_s": 2.32}, "r²SCAN with spin–orbit coupling": {"sign": "as of holes", "Hall_density_1e22_per_cm3": 1.29, "Hall_density_per_atom": 0.138, "Hall_mobility_for_each_nm_of_path_cm2_V_s": 1.93}}, "by_band_in_r²SCAN_for_equal_paths": {"about": "The bands near the Fermi level, upwards in energy, but for those with next to no part. Two that a screw axis sticks together on a face of the zone count as one.", "bands": [{"percent_of_the_conductivity": 60.1, "part_of_the_mean_Hall_coefficient_1e-10_m3_C": 8.47}, {"percent_of_the_conductivity": 39.9, "part_of_the_mean_Hall_coefficient_1e-10_m3_C": -3.62}]}, "magnetoresistance": {"about": "The rise of the resistivity in a field, in % and to no finer than 0.001, for equal paths. It depends only on the field times the path. A mean is over fields and currents along x, y and z. These values have no lab check.", "transverse_mean": {"r²SCAN": {"100 T nm": 0.31, "1000 T nm": 21.0}, "PBEsol": {"100 T nm": 0.29, "1000 T nm": 19.0}, "LAK": {"100 T nm": 0.34, "1000 T nm": 23.0}, "HSE06": {"100 T nm": 0.36, "1000 T nm": 25.0}, "r²SCAN with spin–orbit coupling": {"100 T nm": 0.31, "1000 T nm": 21.0}}, "longitudinal_mean": {"r²SCAN": {"100 T nm": 0.016, "1000 T nm": 0.69}, "PBEsol": {"100 T nm": 0.021, "1000 T nm": 0.92}, "LAK": {"100 T nm": 0.014, "1000 T nm": 0.6}, "HSE06": {"100 T nm": 0.015, "1000 T nm": 0.69}, "r²SCAN with spin–orbit coupling": {"100 T nm": 0.017, "1000 T nm": 0.71}}, "in_r²SCAN_at_100_T_nm": {"field along x": {"current along x": 0.023, "current along y": 0.33, "current along z": 0.27}, "field along y": {"current along x": 0.33, "current along y": 0.023, "current along z": 0.27}, "field along z": {"current along x": 0.34, "current along y": 0.34, "current along z": 0.002}}}, "Fermi_surface": {"r²SCAN": {"rho_lambda_1e-16_ohm_m2": {"along a": 28.5, "along c": 20.0, "mean": 25.0}, "mean_speed_1e5_m_s": 4.93, "ballistic_conductance_1e15_S_m2": {"(0001)": 0.336, "(10-10)": 0.267, "(11-20)": 0.274, "(10-11)": 0.291}}, "PBEsol": {"rho_lambda_1e-16_ohm_m2": {"along a": 25.5, "along c": 17.1, "mean": 21.9}, "mean_speed_1e5_m_s": 4.88, "ballistic_conductance_1e15_S_m2": {"(0001)": 0.386, "(10-10)": 0.299, "(11-20)": 0.309, "(10-11)": 0.33}}, "LAK": {"rho_lambda_1e-16_ohm_m2": {"along a": 31.5, "along c": 22.4, "mean": 27.7}, "mean_speed_1e5_m_s": 4.83, "ballistic_conductance_1e15_S_m2": {"(0001)": 0.302, "(10-10)": 0.242, "(11-20)": 0.248, "(10-11)": 0.262}}, "HSE06": {"rho_lambda_1e-16_ohm_m2": {"along a": 35.0, "along c": 23.3, "mean": 30.0}, "mean_speed_1e5_m_s": 5.34, "ballistic_conductance_1e15_S_m2": {"(0001)": 0.287, "(10-10)": 0.22, "(11-20)": 0.225, "(10-11)": 0.241}}, "r²SCAN with spin–orbit coupling": {"rho_lambda_1e-16_ohm_m2": {"along a": 28.6, "along c": 20.0, "mean": 25.0}, "mean_speed_1e5_m_s": 4.91, "ballistic_conductance_1e15_S_m2": {"(0001)": 0.336, "(10-10)": 0.266, "(11-20)": 0.274, "(10-11)": 0.29}}}, "at_0_K": {"Hall_coefficient_1e-10_m3_C": {"r²SCAN": {"equal_mean_free_paths": {"field along a": 5.54, "field along c": 3.58, "mean": 4.89}, "equal_relaxation_times": {"field along a": 3.01, "field along c": 0.606, "mean": 2.21}}}, "largest_change_of_a_component_with_finer_meshes_and_sheets_in_r²SCAN": {"equal_mean_free_paths": {"1e-10_m3_C": 0.006, "percent_of_the_largest_component": 0.1}, "equal_relaxation_times": {"1e-10_m3_C": 0.004, "percent_of_the_largest_component": 0.1}}}, "copper_calculated_likewise": {"Hall_coefficient_at_295_K_1e-10_m3_C": {"with_the_phonons'_scattering": {"r²SCAN": -0.399, "PBEsol": -0.389, "RPBE": -0.477}, "equal_mean_free_paths": {"r²SCAN": -0.357, "PBEsol": -0.358, "LAK": -0.35, "HSE06": -0.375}, "equal_relaxation_times": {"r²SCAN": -0.452, "PBEsol": -0.453, "LAK": -0.444, "HSE06": -0.472}}, "transverse_magnetoresistance_at_100_T_nm_percent": {"r²SCAN": 0.027, "PBEsol": 0.027, "LAK": 0.027, "HSE06": 0.028}}, "structure_in_r²SCAN": {"conventional_cell": {"lengths_A": [2.97, 2.97, 5.5796], "angles_deg": [90.0, 90.0, 120.0]}, "primitive_vectors_A": [[2.97, 0.0, 0.0], [-1.485, 2.5721, 0.0], [0.0, 0.0, 5.5796]], "fractional_sites": [["Nb", 0.3333, 0.6667, 0.25], ["Nb", 0.6667, 0.3333, 0.75], ["N", 0.0, 0.0, 0.0], ["N", 0.0, 0.0, 0.5]]}, "notes_on_the_results": {"doubts": ["For a field along at least one axis, the Hall coefficient's sign depends on the scattering."]}, "run_times": ["r²SCAN relaxation of the crystal, with a search for lower electronic states, in our DFT code (4 atoms): 32 s on 32 vCPUs (Intel Xeon).", "r²SCAN Fermi sheets at 295 K, with their orbits in a magnetic field, in our DFT code (4 atoms): 19 s on 16 vCPUs (Intel Xeon).", "r²SCAN Fermi sheets at 0 K, with their orbits in a magnetic field, in our DFT code, 2 runs (4 atoms): 11 to 12 s each on 16 vCPUs (AMD EPYC, Intel Xeon).", "PBEsol Fermi sheets at 295 K, with their orbits in a magnetic field, in our DFT code (4 atoms): 22 s on 16 vCPUs (AMD EPYC 9755).", "LAK Fermi sheets at 295 K, with their orbits in a magnetic field, in our DFT code (4 atoms): 18 s on 16 vCPUs (Intel Xeon).", "HSE06 Fermi sheets at 295 K, with their orbits in a magnetic field, in our DFT code (4 atoms): 52 s on 16 vCPUs (Intel Xeon).", "r²SCAN with spin–orbit coupling Fermi sheets at 295 K, with their orbits in a magnetic field, in our DFT code (4 atoms): 57 s on 16 vCPUs (AMD EPYC 9755).", "r²SCAN phonons and their Hall coefficient, in our DFT code (4 atoms): 1,564 s on 32 vCPUs (Intel Xeon).", "PBEsol relaxation of the crystal, with a search for lower electronic states, in our DFT code (4 atoms): 21 s on 32 vCPUs (AMD EPYC).", "PBEsol phonons and their Hall coefficient, in our DFT code (4 atoms): 1,167 s on 32 vCPUs (AMD EPYC 9755).", "RPBE relaxation of the crystal, with a search for lower electronic states, in our DFT code (4 atoms): 70 s on 32 vCPUs (Intel Xeon).", "RPBE phonons and their Hall coefficient, in our DFT code (4 atoms): 691 s on 32 vCPUs (AMD EPYC)."]}